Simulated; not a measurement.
{"title": "the first reaction of F• near the Si–Ge back bond of (*Ge)₂(*GeF)SiF, on Si₀.₅Ge₀.₅(100)-(2×1), with one F on each dimer atom, at site 4", "sort": "an etchant's first reaction at a bond", "process": "chemical etching, by neutral molecules or atoms in a vacuum, with no ions, light or solvent", "equation": "the surface + F(g) → F (on its neighbour Ge46), with none of the surface's bonds parted, though Ge38–Ge46 is stretched to 3.0 Å", "notation": "A star marks an atom that is bound to the rest of the solid, a dot a dangling bond, and (g) one molecule or atom in the gas.", "surface": "Si₀.₅Ge₀.₅(100)-(2×1), with one F on each dimer atom. It was made from the H-ended face, with F in place of each H.", "molecules": ["F, fluorine atom"], "method": {"slab": "The slab was cut from the bulk crystal, with 7 atomic layers and an H-capped back. The lowest 2 layers and their H are held. For this record DFT relaxed all but the 32 held atoms of the slab's 80 (Ge₂₈Si₂₈H₁₆F₈), in a periodic cell of 11.07 by 11.07 Å at 90° (1.22 nm²) that is 25 Å high.", "dft": "Plane-wave PAW DFT, with a cutoff of 570 eV (around which the plane waves fade out), a 2×2 mesh of k-points shifted from Γ by 0.5 and 0.5 of a step, Gaussian smearing of 0.01 eV and a dipole correction. Each gas is one molecule in a box, at the same cutoff. Structures were converged on r²SCAN+rVV10's own forces, to 0.03 eV/Å unless a doubt says otherwise, by our optimiser, in which a learned potential only chooses the next point. Each energy is then a single point with a search for lower electronic states, magnetic ones included. The values in HSE06-D3(BJ), rev-vdW-DF2 and RPBE are such single points on r²SCAN+rVV10's structures, and not those methods' own minima or saddles. RPBE has no dispersion term, so can put a state that dispersion binds, as it does a large adsorbed molecule, far too high. The values on a finer k-mesh are single points on the same structures.", "search": "Paths were searched with the potential PET-MAD (PET-MAD-S 1.6, learned from r²SCAN without spin), with D3(BJ) added. From 3 choices of reacting atoms it relaxed 111 poses with the bonds half made, tried to climb from 9 of them to saddles, and drove the bonds from 10 other starts, and found 15 paths, repeats included. The choices were of these sorts: at the reacting atom; at its neighbour. One of the lowest paths was then tried in DFT. A lower path, or another reaction altogether, may exist. Any barrier between the gas and the path's start wasn't searched for in DFT. Beside those counts, a second search from 24 new starts, with another learned potential, offered DFT two further paths. Paths that begin after some other reaction were refused.", "zero_point_terms": "They are harmonic, from the vibrations of 6 atoms at and around the reacting bonds, with all the others held.", "warnings": "The optimiser's points go through the program's interface for dynamics, which can warn of a trajectory's energy whenever the search jumps to an unrelated structure. A real change of electronic state at a given structure shows against its single point, and is then listed as a doubt."}, "known_errors": ["For five abstractions of H from silanes and germane by H or Br atoms in the gas, whose measured activation energies are 0.03 to 0.22 eV, r²SCAN+rVV10 and HSE06-D3(BJ) gave no barrier, and CCSD(T) on r²SCAN+rVV10's paths was 67% too low, so all missed our mark. The highest step of one atom's removal didn't predict the measured activation energies of eight whole etches of Si and SiO₂, and missed our mark. Three of those, all by halogens or their atoms, had a stage for which no path to a stable product was found, and the other five were off by 0.8 eV on average (about 80%).", "In a random 44 steps with a whole barrier, a harder search from another seed moved that by a mean 0.04 eV (3%), and lowered no highest saddle by over 0.05 eV, but in two it found only a barrier 0.3 or 0.5 eV (5 or 48%) higher. Of eight with a partial or stray path, it lowered one by 1.05 eV (75% of those barriers' mean). Of 11 with no barrier, it gave a saddle in one. ", "Energies are electronic ones, extrapolated to no smearing, with no zero-point, thermal or entropy terms and no spin–orbit coupling. They hold for this slab and coverage, and the slab's size wasn't varied for this case.", "Only this bond was searched, so the etchant may react more easily at another. "], "doubts": ["Semilocal DFT spreads an unpaired electron too widely, which usually lowers a radical's barriers, and can remove them.", "The alloy is one random arrangement, with each layer half Ge and every dimer Si–Ge, whereas Ge gathers at a real face.", "Some of these results are doubtful; see the notes after them."], "reacting_bonds": {"mechanism_searched": "A search for the cleavage of just this bond found no path from the whole etchant and surface. So this one asked only for the radical's binding to either of its atoms, and the equation tells what followed. A further try then did find a path for that cleavage, which has a record of its own.", "how_the_search_began": "at its neighbour", "bonds_to_form": ["Ge46–F81"]}, "outcome": "No barrier was found along this path. DFT followed it downhill to the reacted state. It starts 0.19 eV below the reactants apart, with the gas's nearest atom 3.0 Å from one of the surface's.", "values": [{"quantity": "barrier from the path's start to its end", "definition": "No saddle was found, in r²SCAN+rVV10. The other methods didn't test that.", "eV": {"r²SCAN+rVV10": 0.0}}, {"quantity": "reaction energy", "definition": "The energy of the path's end less that of the reactants apart. It's negative where the step releases energy. The product is the minimum in which this path ends, and may not be the lowest.", "eV": {"r²SCAN+rVV10": -2.86, "HSE06-D3(BJ)": -2.43, "rev-vdW-DF2": -3.24, "RPBE": -2.77, "r²SCAN+rVV10 on a finer k-mesh": -2.85}, "agreement": "The slab's 3 methods with dispersion agree on the sign, and span 0.81 eV, or 28% of r²SCAN+rVV10's value. RPBE, without dispersion, has the same sign as r²SCAN+rVV10.", "zero_point_term_to_add_eV": {"r²SCAN+rVV10": 0.04}}], "notes": ["DFT's first path had no barrier, and ended on the surface, before anything left, at -2.85 eV from the reactants apart in r²SCAN+rVV10. It then tried the proposed paths whose products the potential put lower. That gave no path, so this record gives the first.", "In r²SCAN+rVV10 on a finer k-mesh the atoms' moments differ much from r²SCAN+rVV10's in the path's end."], "states": {"about": "All of these are r²SCAN+rVV10's, unless a key names another method. An atom's number is its place in the cell, and a bonded neighbour is any atom within about 1.3 times the sum of the covalent radii, which at a saddle can be a mere contact. Energies count from the surface before the step, with any arriving gas far away. Bader's charges are left out where their basins were doubtful, and on a slab with covalent bonds between like atoms, where their signs can mislead. Löwdin's are on another scale, and are too positive by the electrons that their orbitals miss, as their mean shows. Atoms' moments are Hirshfeld's. A slab's gap and edges are those of the whole thin slab at its k-points, surface states and underside included, so they aren't the material's own. Those points omit Γ, so they can overstate even the slab's gap, and serve only to compare states. The dipole is the whole cell's, and is positive where its positive end is on top.", "in_order": [{"state": "the surface before the step", "is": "a minimum", "bonded_neighbours_Å": {"Ge46": "Si53 2.38, Ge54 2.44, Ge33 2.45, Ge38 2.45"}, "loewdin_charges_e": {"Ge46": -0.07, "mean of all atoms": 0.04}, "gap_eV": {"r²SCAN+rVV10": 1.4, "HSE06-D3(BJ)": 1.82}, "band_edges_from_the_vacuum_eV": {"r²SCAN+rVV10": {"highest_filled": -7.02, "lowest_empty": -5.61}, "HSE06-D3(BJ)": {"highest_filled": -7.36, "lowest_empty": -5.54}}, "dipole_e_Å": -1.38}, {"state": "the arriving gas", "is": "an atom of F", "bonded_neighbours_Å": {"F81": "none"}, "loewdin_charges_e": {"F81": 0.0, "mean of all atoms": 0.0}, "moments_muB": {"molecule": 1.0, "F81": 1.0}}, {"state": "the path's start", "is": "no minimum, but the point from which DFT's free relaxation began, as the potential's search placed it", "energy_eV": -0.19, "lengths_Å": {"Ge46–F81": 4.55}}, {"state": "the path's end", "is": "a minimum", "energy_eV": -2.86, "lengths_Å": {"Ge46–F81": 1.82}, "bonded_neighbours_Å": {"Ge46": "F81 1.82, Si53 2.40, Ge54 2.45, Ge33 2.51, Ge38 2.99", "F81": "Ge46 1.82"}, "loewdin_charges_e": {"Ge46": 0.41, "F81": -0.49, "mean of all atoms": 0.04}, "gap_eV": {"r²SCAN+rVV10": 0.0, "HSE06-D3(BJ)": 0.0}, "dipole_e_Å": -1.55}]}, "structures": {"about": "Positions in Å of the reacting groups and the atoms that hold them, with the vacuum along +z. The minima and saddles are r²SCAN+rVV10's. The slab is periodic in its plane, so two bonded atoms may be printed a cell apart.", "the path's start": "Ge33 2.73 5.49 12.61; Ge38 0.00 8.32 12.41; Ge46 1.31 6.95 13.98; Si53 -0.53 6.02 15.17; Ge54 2.26 8.90 15.10; F81 2.32 6.01 18.31", "the path's end": "Ge33 2.69 5.52 12.58; Ge38 0.05 8.28 12.45; Ge46 1.57 6.71 14.48; Si53 -0.59 5.99 15.25; Ge54 2.27 8.96 15.16; F81 2.64 5.78 15.62"}, "notes_on_the_results": {"doubts": ["In the path's end the total moment doesn't fit the number of electrons, since levels are partly filled over the k-points. That is no true spin state of one reacting site."]}, "run_times": ["r²SCAN+rVV10 relaxation, with the learned potential PET-MAD choosing the steps, 6 runs (80 to 81 atoms): 42 to 1,834 s each on 16 vCPUs (AMD EPYC, Intel Xeon).", "r²SCAN+rVV10 single point, with a search for lower electronic states, 11 runs (80 to 81 atoms): 64 to 1,501 s each on 16 vCPUs (AMD EPYC, AMD EPYC 9755, Intel Xeon, Intel Xeon 6975P-C).", "search for the step's paths with the learned potential PET-MAD and D3(BJ), 2 runs (81 atoms): 1,312 to 2,571 s each on 16 vCPUs (AMD EPYC, Intel Xeon).", "starts for a second search with the learned potential PET-MAD and D3(BJ), 2 runs (81 atoms): 74 to 108 s each on 8 vCPUs (AMD EPYC, Intel Xeon).", "searches for saddles and their ends with a learned potential, and not DFT, 2 runs (81 atoms): 43 to 71 s each on one shared H100.", "single points on a second search's paths with the learned potential PET-MAD and D3(BJ), 2 runs (81 atoms): 48 to 51 s each on 4 vCPUs (AMD EPYC, Intel Xeon).", "r²SCAN+rVV10 relaxation of a molecule in the DFT code, with the learned potential PET-MAD choosing the steps (1 atoms): 19 s on 8 vCPUs (AMD EPYC).", "r²SCAN+rVV10 single point of a molecule in the DFT code, with a search for lower electronic states, 2 runs (1 atoms): 22 to 42 s each on 8 vCPUs (AMD EPYC).", "r²SCAN+rVV10 search for saddles and their ends in the DFT code, with the learned potential PET-MAD choosing the steps, 3 runs (81 atoms): 1,304 to 12,021 s each on 16 vCPUs (AMD EPYC).", "search for the lowest product with the learned potential PET-MAD and D3(BJ), 2 runs (81 atoms): 154 to 189 s each on 16 vCPUs (AMD EPYC).", "rev-vdW-DF2 single point of a molecule in the DFT code, with a search for lower electronic states (1 atoms): 17 s on 8 vCPUs (AMD EPYC).", "RPBE single point of a molecule in the DFT code, with a search for lower electronic states (1 atoms): 8 s on 8 vCPUs (AMD EPYC).", "HSE06-D3(BJ) single point of a molecule in the DFT code, with a search for lower electronic states (1 atoms): 10 s on 8 vCPUs (AMD EPYC).", "rev-vdW-DF2 single point, with a search for lower electronic states, 4 runs (80 to 81 atoms): 61 to 312 s each on 16 vCPUs (AMD EPYC, Intel Xeon, Intel Xeon 6975P-C).", "RPBE single point, with a search for lower electronic states, 4 runs (80 to 81 atoms): 67 to 203 s each on 16 vCPUs (AMD EPYC, AMD EPYC 9755, Intel Xeon).", "HSE06-D3(BJ) single point, with a search for lower electronic states (80 atoms): 24 s on one H200.", "HSE06-D3(BJ) single point, with a search for lower electronic states, 3 runs (81 atoms): 19 to 26 s each on one H100.", "r²SCAN+rVV10 single point, with a search for lower electronic states, 3 runs (81 atoms): 179 to 507 s each on 32 vCPUs (AMD EPYC, Intel Xeon).", "r²SCAN+rVV10 force constants by finite differences in the DFT code, 6 runs (80 to 81 atoms): 299 to 1,953 s each on 16 vCPUs (AMD EPYC, AMD EPYC 9755, Intel Xeon, Intel Xeon 6975P-C).", "r²SCAN+rVV10 force constants by finite differences in the DFT code (1 atoms): 24 s on 8 vCPUs (AMD EPYC).", "search for open lines to the bond with the learned potential PET-MAD and D3(BJ) (81 atoms): 708 s on 16 vCPUs (AMD EPYC).", "r²SCAN+rVV10 search for a direct attack in the DFT code, with the learned potential PET-MAD choosing the steps, 5 runs (81 atoms): 2,821 to 7,717 s each on 16 vCPUs (AMD EPYC, Intel Xeon).", "first guesses at the step's saddles with the learned potential PET-MAD and D3(BJ) (81 atoms): 142 s on 16 vCPUs (AMD EPYC).", "relaxations with a learned potential, and not DFT (81 atoms): 18 s on one shared H100.", "checks of the proposed structures with the learned potential PET-MAD and D3(BJ) (81 atoms): 15 s on 8 vCPUs (AMD EPYC).", "search for an intact product with the learned potential PET-MAD and D3(BJ) (81 atoms): 355 s on 16 vCPUs (AMD EPYC)."]}